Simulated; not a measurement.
{"formula": "Dy3NS3", "space_group": "Pnma", "property": "band gap under pressure", "method": {"name": "r²SCAN, from cells of slightly less and more volume with the shape and atoms relaxed, at 0 K", "program": "our DFT code", "known_error": "In our tests of r²SCAN on nine mostly stiff crystals without moments, the gap's dE/d ln V was on average 1.0 eV from the measured one and its dE/dP 7 meV per GPa, though a soft crystal's error per GPa can be many times that; none of those tests used our PAW files with 4f in the core."}, "notes": ["With 4f held in the core, the band edges are those of the other electrons, and the real crystal may have a 4f level between them.", "The remaining notes are on the crystal's structure and ground state.", "Dy is calculated as trivalent, with its 4f electrons held in the core, so their moment and levels are left out. Its PAW file is pslibrary's, regenerated with an added f projector that was set by agreement with VASP.", "The gap in r²SCAN is typically 20 to 30% too narrow, by our tests."], "caution": "The crystal's structure or ground state is in some doubt; see the notes after the results.", "structure": {"cell": {"a": 11.92, "b": 3.814, "c": 12.867}, "sites": [["Dy", "4c", 0.0486, 0.25, 0.1425], ["Dy", "4c", 0.065, 0.25, 0.6323], ["Dy", "4c", 0.2104, 0.25, 0.8591], ["N", "4c", 0.0335, 0.25, 0.7982], ["S", "4c", 0.0942, 0.25, 0.4015], ["S", "4c", 0.2764, 0.25, 0.1915], ["S", "4c", 0.3674, 0.25, 0.4902]], "relaxed_in": "r²SCAN", "starting_structure": "a calculated one from the Materials Project"}, "values": {"gap_slope_with_pressure_meV_per_GPa": -62.8, "gap_slope_with_log_volume_eV": 4.63, "least_direct_gap_slope_with_log_volume_eV": 4.63, "hydrostatic_bulk_modulus_GPa": 73.7}, "ground_state": {"method": "r²SCAN", "program": "our DFT code", "energy_above_hull_meV_per_atom": 6, "band_gap_eV": 1.75, "magnetic_order_without_4f_moments": "none"}, "notes_on_the_results": {"notes": ["With 2% less and more volume (steps of 0.02 in ln V), and the shape and atoms relaxed, the pressure changes by +1.54 and −1.41 GPa, which is a bulk modulus of 73.7 GPa. Each 1% of volume changes a by 0.33%, b by 0.20% and c by 0.47%.", "The r²SCAN gap changes by −96 meV when squeezed and by +90 meV when stretched, so dE/d ln V is 4.63 eV and dE/dP is −62.8 meV per GPa.", "The gap stays direct, so the least direct gap has nearly the same slope.", "The remaining notes are on the crystal's structure and ground state.", "Learned potentials relaxed some other structures of this formula and put them higher, and DFT didn't calculate them, so one may still be lower."]}, "run_times": {"this_property": ["Our DFT code, r²SCAN relaxation in a fixed cell, 6 runs (28 atoms, 84 k-points): from 23 s (1 step) to 57 s (5 steps) on 16 vCPUs (AMD EPYC), summing to 4.2 min.", "Our DFT code, r²SCAN single point with band energies, 3 runs (28 atoms, 20 k-points, bands at 14 k-points): 11 to 17 s each on 16 vCPUs (AMD EPYC), summing to 40 s.", "Together these used 78 vCPU-minutes."]}}